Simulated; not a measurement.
{"formula": "Ti6Al7", "space_group": "R-3m", "property": "electric field gradients and quadrupole couplings", "method": {"name": "r²SCAN", "program": "dft", "known_error": "In our tests on 74 crystals, none a known magnet or with a U, 83 quadrupole couplings lay typically 10% from the measured ones, but small ones can be far off, and in four salts with nearly degenerate d orbitals Fe's Mössbauer splittings were mostly 1.6 to 3 times too large."}, "notes": ["The gradients are for atoms at rest. Vzz is the tensor's principal value of largest size. A coupling is the size of eQVzz/h, for the isotope's tabulated quadrupole moment Q (Stone, IAEA, INDC(NDS)-0833, 2021). A site's number counts its element's sites in the structure's order.", "The gradients are those of the magnetic state, whose order, uneven filling of the orbitals or slight distortion can give a site a gradient or an asymmetry that the structure's symmetry forbids. Where it makes a site's atoms differ, the largest is given. An NQR line leaves out the hyperfine field of that order, which would split it."], "caution": "Some of these results are doubtful; see the notes after them.", "structure": {"cell": {"a": 5.135, "c": 27.422}, "sites": [["Ti", "6c", 0, 0, 0.166], ["Ti", "6c", 0, 0, 0.3517], ["Ti", "6c", 0, 0, 0.4569], ["Al", "3a", 0, 0, 0], ["Al", "18h", 0.1642, 0.8358, 0.7448]], "relaxed_in": "r²SCAN", "starting_structure": "a calculated one from the Open Quantum Materials Database"}, "values": {"sites": {"Ti1": {"Vzz_1e21_V_per_m2": 1.95, "asymmetry": 0.0, "isotope": "49Ti", "quadrupole_coupling_size_MHz": 11.6, "highest_NQR_line_MHz": 2.49}, "Ti2": {"Vzz_1e21_V_per_m2": -1.63, "asymmetry": 0.0, "isotope": "49Ti", "quadrupole_coupling_size_MHz": 9.73, "highest_NQR_line_MHz": 2.08}, "Ti3": {"Vzz_1e21_V_per_m2": 3.32, "asymmetry": 0.0, "isotope": "49Ti", "quadrupole_coupling_size_MHz": 19.8, "highest_NQR_line_MHz": 4.25}, "Al1": {"Vzz_1e21_V_per_m2": 0.42, "asymmetry": 0.0, "Vzz_axis": "along c", "isotope": "27Al", "quadrupole_coupling_size_MHz": 1.48, "highest_NQR_line_MHz": 0.443}, "Al2": {"Vzz_1e21_V_per_m2": -0.48, "asymmetry": 0.86, "Vzz_axis": "along c", "isotope": "27Al", "quadrupole_coupling_size_MHz": 1.69, "highest_NQR_line_MHz": 0.456}}}, "ground_state": {"method": "r²SCAN", "program": "dft", "energy_above_hull_meV_per_atom": 42, "magnetic_order": "antiferromagnetic", "kind_of_order_is_decided_in_this_method": false}, "notes_on_the_results": {"notes": ["By Löwdin's projections, Al1's p orbital along the axis of Vzz holds 0.68 electrons, and the two across it 0.86 each on average; Al2's p orbital along the axis of Vzz holds 0.95 electrons, and the two across it 0.81 each on average. These counts move charge from anions to cations, so they compare only between sites with like neighbours, and to about 0.03 electron. In our tests an imbalance of under 0.2 electron followed the gradient poorly.", "At Ti1, Ti2 and Ti3, a coarser mesh of k-points may change the gradient by up to a quarter, or by 0.04 × 10²¹ V/m² where it is small.", "Where the asymmetry is near 1, Vzz's sign and axis say little.", "The remaining notes are on the crystal's structure and ground state.", "The magnetic order is undecided, since the lowest states are too close to rank with confidence. DFT often gives a metal weak moments that the real one lacks, so this one's may not be real."]}, "run_times": {"this_property": ["r²SCAN single point with electric field gradients, 2 runs (26 atoms, spin-polarised): 28 s (128 k-points) and 42 s (256 k-points) on 16 vCPUs (AMD EPYC).", "r²SCAN single point (26 atoms, 256 k-points, spin-polarised): 45 s on 16 vCPUs (AMD EPYC).", "Together these used 31 vCPU-minutes."]}}